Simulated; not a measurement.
{"formula": "K3NaSn3Se8", "space_group": "P4/nbm", "property": "a U for most anions' p and metals' d shells, and the gap", "method": {"name": "ACBN0, starting from the crystal as relaxed in r²SCAN+rVV10", "program": "Octopus 16.4; Quantum ESPRESSO 7.5", "run_in": "PBEsol+U by ACBN0", "as_run": ["Octopus calculated a U, less its J, for each shell below, from its own orbitals and occupations by ACBN0, self-consistently in PBEsol, without spin or spin–orbit coupling and with no atom moved."], "by_quantity": ["band gap: PBEsol with ACBN0's U's"], "in_general": "ACBN0 gives most anions' p shells and most metals' filled or filling d shells a U, from their Hartree–Fock energy, self-consistently in PBEsol without spin–orbit coupling. Its orbitals aren't orthogonalised, which can change gaps by 1 eV. A magnet starts from its ground state's order, and its orbitals' states aren't searched. On 67 crystals, four magnetic, our tests missed measured gaps by 0.5 eV on average, and by up to 2.4. Octopus calculates the U's and the bands, and Quantum ESPRESSO checks the gap with the same U's. Our own scripts read the gaps from them."}, "notes": ["Octopus calculated a U, less its J, for each shell below, from its own orbitals and occupations by ACBN0, self-consistently in PBEsol, without spin or spin–orbit coupling and with no atom moved.", "The band edges were sought on the k-mesh, and at the ground state's own edges and nearest valleys."], "values": {"band_gap_by_ACBN0_in_eV": 2.29, "mean_U_of_the_most_electronegative_anion's_p_shell_by_ACBN0_in_eV": 4.5}, "structure": {"origin_choice": 2, "cell": {"a": 8.1, "c": 13.712}, "sites": [["K", "2a", 0.25, 0.25, 0], ["K", "4g", 0.25, 0.25, 0.2743], ["Na", "2c", 0.75, 0.25, 0], ["Sn", "2d", 0.75, 0.25, 0.5], ["Sn", "4h", 0.75, 0.25, 0.2445], ["Se", "8m", 0.0671, 0.9329, 0.145], ["Se", "8m", 0.0837, 0.9163, 0.6232]], "relaxed_in": "r²SCAN+rVV10", "starting_structure": "a measured one from the Crystallography Open Database"}, "notes_on_the_results": {"notes": ["Hubbard U: Sn1 4d 17.14, Sn2 4d 17.14, Se1 4p 4.45 and Se2 4p 4.46 eV. No other shell gets one. A state counts towards a U by its share on that shell, so the U is smaller, often by half, where the shell's band mixes with another.", "Band gap: those U's give 2.29 eV (Quantum ESPRESSO, which checks it, gives 2.30 eV). It is indirect, and the least direct one is 2.35 eV. In plain PBEsol, on the same structure, the gap is 1.44 eV."]}, "run_times": {"this_calculation": ["Octopus, PBEsol ACBN0 self-consistent DFT+U ground state with a second run without U (30 atoms, 2×2×2 k-mesh, 48×48×82 real-space grid): 3.0 h on 32 vCPUs (Intel Xeon)."]}}